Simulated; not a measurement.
{"formula": "LaMn4B4", "space_group": "P2/c", "property": "Bader charges", "method": {"name": "r²SCAN, with Bader's analysis of the density", "program": "our DFT code", "known_error": "In our tests on over 100 crystals, our DFT code's and VASP's mean charges of an element differed by 0.01 e in the median, and by about 0.3 e at most, in perchlorates, where our DFT code's match a calculation with all the electrons."}, "notes": ["A Bader charge is not an oxidation state: in a salt it's usually smaller, and in an alloy it also counts how the atoms share the space.", "Our own script averages the atoms' charges, and gives any maximum of the density on a bond between two like atoms of a non-metal or metalloid to those atoms.", "Electrons between the atoms, as in an electride, count as an atom's unless the density has a maximum there.", "The remaining notes are on the crystal's structure and ground state.", "r²SCAN can give a metal moments that are too large, or that the real one lacks, and can choose the wrong order."], "structure": {"cell": {"a": 7.252, "b": 3.956, "c": 10.279, "beta": 134.22}, "sites": [["La", "2e", 0, 0.2169, 0.25], ["Mn", "4g", 0.2536, 0.1314, 0.6309], ["Mn", "4g", 0.4745, 0.3715, 0.1148], ["B", "4g", 0.1261, 0.3634, 0.047], ["B", "4g", 0.4829, 0.1285, 0.9239]], "relaxed_in": "r²SCAN", "starting_structure": "a calculated one from the Alexandria database"}, "values": {"mean_charges_e": {"La": 1.52, "Mn": 0.52, "B": -0.9}, "mean_basin_volumes_Å3": {"La": 19.8, "Mn": 10.6, "B": 10.8}}, "ground_state": {"method": "r²SCAN", "program": "our DFT code", "energy_above_hull_meV_per_atom": 83, "magnetic_order": "antiferromagnetic"}, "notes_on_the_results": {"notes": ["The remaining notes are on the crystal's structure and ground state.", "The crystal's relaxation began in space group P4_2/n with 18 atoms in the primitive cell, and didn't keep that symmetry."]}, "run_times": {"this_property": ["Our DFT code, r²SCAN single point with Bader charges (36 atoms, 224 k-points, spin-polarised): 3.6 min on 16 vCPUs (AMD EPYC)."]}}